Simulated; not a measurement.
{"formula": "CeB6", "space_group": "Pm-3m", "property": "the elastic constants, and the bulk, shear and Young's moduli", "method": {"name": "small strains, starting from the crystal as relaxed in PBE", "program": "our DFT code", "run_in": "PBE", "as_run": ["Our DFT code strained the relaxed crystal, in PBE."], "in_general": "The cell is strained slightly along each independent direction, its atoms are relaxed, and the elastic constants are read from the stresses, in the ground state's own method and magnetic order. The moduli are Hill's means for a dense polycrystal at 0 K. They say how a perfect crystal gives at first, and nothing of when it yields or breaks. Our DFT code, VASP or ABINIT gives the forces and stresses, and our own scripts fit the constants to them. Outside our DFT code they also relax the atoms, and they correct VASP's stress for its cutoff."}, "notes": ["Our DFT code strained the relaxed crystal, in PBE."], "caution": "Some of these results are doubtful; see the notes after them.", "values": {"bulk_modulus_in_GPa": 169, "shear_modulus_in_GPa": 119, "Young's_modulus_in_GPa": 289}, "structure": {"cell": {"a": 4.118}, "sites": [["Ce", "1a", 0, 0, 0], ["B", "6f", 0.1987, 0.5, 0.5]], "relaxed_in": "PBE", "starting_structure": "a measured one from the Crystallography Open Database"}, "notes_on_the_results": {"notes": ["Elastic constants in GPa (atoms relaxed under strains of about 2%, averaged over magnetic domains): C₁₁ = 480, C₁₂ = 13.4, C₄₄ = 72.9.", "A polycrystal, by Hill's mean: bulk modulus 169 GPa, shear modulus 119 GPa, Young's modulus 289 GPa, Poisson's ratio 0.22. The crystal is so anisotropic that the mean is only a rough guide, since Reuss's and Voigt's bounds put the shear modulus between 101 and 137 GPa."]}, "run_times": {"this_calculation": ["Our DFT code, PBE relaxation in a fixed cell for the elastic constants, 5 runs (14 atoms, 2,601 k-points, spin-polarised): from 43 s (3 steps) to 5.0 min (6 steps) on 16 vCPUs, summing to 13 min.", "Our DFT code, PBE relaxation in a fixed cell for the elastic constants, with its SCF unconverged (14 atoms, 2,601 k-points, spin-polarised): 2.0 min on 16 vCPUs (AMD EPYC).", "Together these used 3.9 vCPU-hours."]}}